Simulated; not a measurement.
{"formula": "Cu3Ni2RhO6", "space_group": "C2/m", "property": "magnetic moments under pressure", "method": {"name": "r²SCAN+U (U = 2.4 eV on Ni), from cells of slightly less and more volume with the shape and atoms relaxed, at 0 K", "program": "dft", "known_error": "In our tests of r²SCAN on three strongly magnetic metals, the net moment's fall with pressure was within 12% of the measured one in two of them, but three times too small in YFe₂, and in 29 crystals whose d ln m/d ln V was 1 or more, another meta-GGA found no magnetic order in half, and typically differed by a factor of two in the rest."}, "notes": ["The remaining notes are on the crystal's structure and ground state.", "r²SCAN binds monovalent Cu in oxides too weakly against divalent Cu and the metal, by about 0.1 eV for each Cu atom in our test against measurement. So it makes Cu₂O unstable against CuO and Cu, though the real one is stable.", "r²SCAN+U can choose the wrong magnetic order, or give one to a crystal that really has none."], "caution": "The crystal's structure or ground state is in some doubt; see the notes after the results.", "values": {"log_moment_slope_with_log_volume": 0.78, "hydrostatic_bulk_modulus_GPa": 138}, "structure": {"cell": {"a": 5.197, "b": 9.024, "c": 5.931, "beta": 107.17}, "sites": [["Cu", "2a", 0, 0, 0], ["Cu", "4g", 0, 0.3428, 0], ["Ni", "4h", 0, 0.1668, 0.5], ["Rh", "2d", 0, 0.5, 0.5], ["O", "4i", 0.1089, 0, 0.3175], ["O", "8j", 0.1034, 0.3356, 0.3177]], "relaxed_in": "r²SCAN+U (U = 2.4 eV on Ni)", "starting_structure": "a guess, made by putting other elements into another crystal's structure, and relaxing or resizing it with learned potentials"}, "ground_state": {"method": "r²SCAN+U", "program": "dft", "energy_above_hull_meV_per_atom": 42, "magnetic_order": "ferrimagnetic"}, "notes_on_the_results": {"notes": ["With 2% less and more volume (steps of 0.02 in ln V), and the shape and atoms relaxed, in the same magnetic order, the pressure changes by +2.87 and −2.64 GPa, which is a bulk modulus of 138 GPa. Each 1% of volume changes a by 0.47%, b by 0.47% and c by 0.09%, and the angles too.", "The integral of the spin density's size, which is 0.39 μB per atom, changes by −1.61% when squeezed and by +1.51% when stretched, so d ln m/d ln V is 0.78. The net moment doesn't change.", "The remaining notes are on the crystal's structure and ground state.", "The crystal comes out as a metal with its U, which suits insulators: a U favours moments, and an order of charges or orbitals that would open a gap can be missed.", "The ground state leaves out spin–orbit coupling, which is strong on Rh, and can change or remove the moments, and with them the order and any gap."]}, "run_times": {"this_property": ["r²SCAN+U relaxation in a fixed cell, 7 runs (12 atoms, 720 k-points, spin-polarised): from 27 s (3 steps) to 3.9 min (4 steps) on 16 vCPUs, summing to 11 min."]}}